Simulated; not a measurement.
{"formula": "La6CuTe5", "space_group": "C2/m", "property": "electric field gradients and quadrupole couplings", "method": {"name": "r²SCAN+rVV10", "program": "dft", "known_error": "In our tests on 74 crystals, 83 quadrupole couplings of various elements lay typically 10% from the measured ones, and within 25% four times in five, though small ones can be far off."}, "notes": ["The gradients are for atoms at rest. Vzz is the tensor's principal value of largest size. A coupling is the size of eQVzz/h, for the isotope's tabulated quadrupole moment Q (Stone, IAEA, INDC(NDS)-0833, 2021). A site's number counts its element's sites in the structure's order.", "Spin–orbit coupling is left out, which can move the gradients at and beside Te. In our tests it moved some heavy elements' by next to nothing, and Bi's in Bi₂Se₃ by over half."], "values": {"sites": {"La1": {"Vzz_1e21_V_per_m2": -3.25, "asymmetry": 0.03, "isotope": "139La", "quadrupole_coupling_size_MHz": 16.2, "highest_NQR_line_MHz": 3.47}, "La2": {"Vzz_1e21_V_per_m2": -2.35, "asymmetry": 0.04, "isotope": "139La", "quadrupole_coupling_size_MHz": 11.7, "highest_NQR_line_MHz": 2.51}, "Cu": {"Vzz_1e21_V_per_m2": -2.31, "asymmetry": 0.18, "Vzz_axis": "towards a neighbouring La", "isotope": "63Cu", "quadrupole_coupling_size_MHz": 12.3, "highest_NQR_line_MHz": 6.18}, "Te1": {"Vzz_1e21_V_per_m2": 7.82, "asymmetry": 0.1}, "Te2": {"Vzz_1e21_V_per_m2": 0.26, "asymmetry": 0.7}, "Te3": {"Vzz_1e21_V_per_m2": -4.12, "asymmetry": 0.09}}}, "structure": {"cell": {"a": 7.877, "b": 13.59, "c": 7.839, "beta": 109.74}, "sites": [["La", "4i", 0.2344, 0, 0.7535], ["La", "8j", 0.2652, 0.3426, 0.7646], ["Cu", "2a", 0, 0, 0], ["Te", "2d", 0, 0.5, 0.5], ["Te", "4g", 0, 0.3357, 0], ["Te", "4h", 0, 0.177, 0.5]], "relaxed_in": "r²SCAN+rVV10", "starting_structure": "a guess, made by putting other elements into a known structure and scaling its cell"}, "ground_state": {"method": "r²SCAN+rVV10", "program": "dft", "energy_above_hull_meV_per_atom": 20, "magnetic_order": "none"}, "notes_on_the_results": {"notes": ["By Löwdin's projections, Cu's d orbitals hold 9.65 electrons, and dxy + dx²−y² − (dxz + dyz)/2 − dz² is −0.01, with z along the axis of Vzz. These counts move charge from anions to cations, so they compare only between sites with like neighbours, and to about 0.03 electron. A positive imbalance makes Vzz more positive, but uneven p orbitals, which aren't counted, often outweigh it.", "At La1, La2, Te1, Te2 and Te3, a coarser mesh of k-points may change the gradient by up to a quarter, or by 0.04 × 10²¹ V/m² where it is small."]}, "run_times": {"this_property": ["r²SCAN+rVV10 single point with electric field gradients, 2 runs (12 atoms): 24 s (294 k-points) and 41 s (8×8×8 k-mesh) on 16 vCPUs (AMD EPYC).", "r²SCAN+rVV10 single point (12 atoms, 294 k-points): 27 s on 16 vCPUs (AMD EPYC).", "Together these used 25 vCPU-minutes."]}}